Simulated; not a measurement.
{"step": "cyclo[CH2CH2CH2CHCHCH]* → chd* + H*", "abbreviations": {"chd": "1,3-cyclohexadiene, C6H8"}, "face": "Ni(111)", "about": "Part of a network of reactions for the thermal atomic layer deposition of Ni on itself. The slab was cut from the crystal at rev-vdW-DF2's lattice (a = 3.497 Å), and is 6.1 Å thick, with its lowest 50% of atoms held. It's a magnet in rev-vdW-DF2, with up to 0.7 μB on an atom, and the learned potentials that proposed its structures take no spin. In rev-vdW-DF2's tests of this slab with Cl, CO and an adatom, a finer k-mesh than the energies' moved an energy of adsorption by up to 0.01 eV (0.8%), a wider cell (where the site was the same) by 0.007 eV (0.4%), and more held layers by 0.01 eV (0.6%), where the percentages are of those energies' mean size. r²SCAN+rVV10 makes the clean slab a stronger magnet than rev-vdW-DF2 does (0.81 μB an atom against 0.65), and can stand apart on it: counted from CH₄ and H₂, it puts a C atom 0.48 eV higher, against at most 0.13 on the pure metals without spin.", "method": "Plane-wave PAW DFT in our DFT code. rev-vdW-DF2 made the structures and vibrations, from starts that learned potentials proposed, and r²SCAN+rVV10, optB88-vdW and RPBE are single points on those structures. optB88-vdW is close kin to rev-vdW-DF2, so their agreement shows little, and RPBE has no dispersion, so it binds large fragments too weakly. A star marks what is adsorbed. Each fragment is alone in its cell on a clean face, where a film that grows is crowded and rough. Energies are electronic, with no zero-point energy unless they say so. The slab is Ni64, with its lowest 32 atoms held, in a cell of 0.85 nm² by 22.5 Å, with a dipole correction. Its k-mesh is 2×2 shifted for structures and 3×3 shifted for energies, which are extrapolated from a Gaussian smearing of 0.2 eV. Each energy had a search for lower electronic states. rev-vdW-DF2's also tested for a magnet, and the other methods have spin only where it found one. Wavenumbers are with the slab held still, so by the reduced mass the stretch of a bond to one of its atoms is too low, by up to about half where that atom is much the lighter. Reactants and products are each at their lowest found, and apart, from runs that aren't among those timed here. Atoms count as bonded within 1.22 times the sum of their covalent radii plus 0.1 Å, and hollows of different stacking aren't told apart.", "search": "The learned potential PET-MAD began 18 scans and 40 guesses with the bonds half made, and refined the lowest, which it also tried at 24 other places. Another learned potential climbed from 32 copies of the lowest tops. DFT tried 3 of the lowest paths, and a lower one may exist. Moves between sites and conformers are taken to be faster than the step. One calculator jumped between all these structures, which is the likely cause of any warning on its trajectory's energy.", "known_errors": ["Against 15 barriers of small molecules on Ru, Rh, Ir and NiAl, derived from measurements (three are those of functionals that match molecular beams, one of them RPBE), the mean absolute error was 0.41 eV (46% of the mean size) in rev-vdW-DF2, 0.50 (55%) in r²SCAN+rVV10, 0.35 (39%) in optB88-vdW and 0.16 (18%) in RPBE. On average rev-vdW-DF2 put the 7 from the gas 0.56 eV (77%) too low, the 5 splittings on the surface 0.29 eV (31%) too low and the 3 recombinations 0.28 eV (22%) too high. In rev-vdW-DF2, 29 differences between them of over 0.2 eV (0.87 on average) were 58% off, and 86% had the right sign. So rev-vdW-DF2 missed our pass mark (0.2 eV and 25%, with differences under 50% off and 85% right in sign). RPBE met it. Trends between faces are barely tested. No measured case had a halogen, a precursor or a large ligand, or was on Mo or a silicide.", "A random 162 steps were searched again on PET-MAD alone, about three times as hard and from another seed. In rev-vdW-DF2 its top was over 0.1 eV lower (about 14% of a typical barrier) in 24, and that much higher in 11. Only 10 of the lower ones were converged saddles that lead to the products, and those were at most 0.5 eV lower.", "As a test of the program alone, VASP made r²SCAN+rVV10 single points on the same structures for 1099 steps of smaller fragments without spin. Its barriers differed from our DFT code's by a mean 0.004 eV (0.6% of their mean size), and by at most 0.03."], "outcome": "The top is a saddle that was converged on DFT's forces, with a negative curvature along its mode. DFT relaxations from its two sides gave the structures before and after it. Those could stop at 0.05 eV/Å, so either may be a shelf and no true minimum.", "top_above_the_reactants_eV": {"rev-vdW-DF2": 0.55, "r²SCAN+rVV10": 0.59, "optB88-vdW": 0.66, "RPBE": 0.74, "range": "0.19 eV, 30% of their mean size (0.11 eV without RPBE)"}, "reaction_energy_eV": {"rev-vdW-DF2": -0.1, "r²SCAN+rVV10": -0.04, "optB88-vdW": -0.02, "RPBE": 0.13, "range": "0.23 eV, of values near zero (0.08 eV without RPBE)", "signs": "differ, but only by RPBE's"}, "rates": {"about": "By transition-state theory, at kT/h over the highest in free energy of the top and the two sides, with no tunnelling, diffusion or count of equivalent paths. Where two fragments meet, a constant is per site, and is to be multiplied by both coverages. The adsorbate's atoms vibrate harmonically on a rigid slab, with imaginary modes and those under 50 cm⁻¹ raised to that, which understates the entropy of what is loosely bound.", "°C": [200, 300, 400], "forward": {"rev-vdW-DF2_zero_point_change_to_the_top_eV": -0.15, "rev-vdW-DF2_prefactor_over_the_top_at_300_°C_per_s": "8.0e+12", "log10_rate_constant_per_s": {"rev-vdW-DF2": [8.6, 9.4, 10.0], "r²SCAN+rVV10": [8.2, 9.1, 9.7], "optB88-vdW": [7.4, 8.4, 9.1], "RPBE": [6.5, 7.7, 8.5], "range": [2.1, 1.7, 1.5], "range_without_RPBE": [1.2, 1.0, 0.9]}}, "backward": {"rev-vdW-DF2_zero_point_change_to_the_top_eV": -0.02, "rev-vdW-DF2_prefactor_over_the_top_at_300_°C_per_s": "8.9e+12", "log10_rate_constant_per_s": {"rev-vdW-DF2": [6.2, 7.4, 8.3], "r²SCAN+rVV10": [6.4, 7.6, 8.4], "optB88-vdW": [5.7, 7.0, 8.0], "RPBE": [6.6, 7.7, 8.6], "range": [0.9, 0.7, 0.6], "range_without_RPBE": [0.7, 0.6, 0.4]}}}, "in_rev-vdW-DF2": {"apart": {"cyclo[CH2CH2CH2CHCHCH]*": "C to 3 Ni; C to 1 Ni (×2)", "chd*": "C to 1 Ni (×4)", "H*": "H to 3 Ni"}, "along_the_path": {"before": {"eV_against_the_top_on_the_structures_mesh": -0.38, "parting_C11–H12_Å": 1.12, "bonded": "C to 2 Ni; C to 1 Ni (×2)"}, "top": {"eV_against_the_top_on_the_structures_mesh": 0.0, "parting_C11–H12_Å": 1.46, "bonded": "C to 1 Ni (×3); H to 1 Ni; C to 2 Ni"}, "after": {"eV_against_the_top_on_the_structures_mesh": -0.48, "parting_C11–H12_Å": 2.43, "bonded": "C to 1 Ni (×4); H to 3 Ni"}}, "at_the_top": {"bonds_to_the_slab_Å": {"C1–Ni(s)": [2.03], "C3–Ni(s)": [2.08], "C11–Ni(s)": [2.1], "H12–Ni(s)": [1.57], "C14–Ni(s)": [2.13, 2.23]}, "own_bonds_Å": {"C1–C3": 1.42, "C3–C5": 1.52, "C5–C8": 1.53, "C8–C11": 1.52, "C1–C14": 1.46, "C11–C14": 1.48}, "bader_charge_e": -0.27, "bader_charges_e": {"C1": -0.11, "C3": -0.12, "C5": 0.03, "C8": 0.06, "C11": -0.09, "C14": -0.17}, "work_function_eV": {"clean": 5.33, "with_it": 3.96}, "d_band_centre_of_the_bonded_atoms_when_clean_eV": -1.46, "moment_of_the_cell_μB": {"clean": 41.45, "with_it": 40.12}, "largest_move_of_a_slab_atom_Å": 0.2, "wavenumbers_cm-1": "831i 71 94 98 193 231 288 331 385 451 494 537 593 707 767 789 815 862 884 914 955 979 1044 1083 1108 1125 1146 1185 1240 1278 1304 1324 1351 1386 1421 1428 1653 2589 2896 2906 2940 2973 2996 3005 3038", "structure_Å": "C1 0.00 0.00 2.05; H2 -1.04 0.25 2.28; C3 1.01 0.99 2.16; H4 0.67 1.99 2.45; C5 2.39 0.60 2.66; H6 2.70 1.30 3.45; H7 3.21 0.73 1.89; C8 2.45 -0.84 3.18; H9 3.49 -1.15 3.33; H10 1.94 -0.88 4.16; C11 1.72 -1.82 2.27; H12 2.78 -2.06 1.29; H13 1.76 -2.86 2.64; C14 0.35 -1.41 1.90; H15 -0.45 -2.13 2.16; Ni(s) 0.53 0.60 0.18; Ni(s) 1.75 -1.66 0.18; Ni(s) -0.70 -1.66 0.06"}}, "run_times": ["a search for a fragment's poses with the learned potential PET-MAD (79 atoms): 553 s on 16 vCPUs (AMD EPYC).", "a search for a step's saddles with the learned potential PET-MAD (79 atoms): 1,033 s on 16 vCPUs (AMD EPYC).", "rev-vdW-DF2 search for a saddle and its ends in our DFT code, with the learned potential PET-MAD choosing the steps (79 atoms): 1,496 s on 16 vCPUs (AMD EPYC).", "rev-vdW-DF2 relaxation of a slab in our DFT code (64 atoms): 78 s on 16 vCPUs (AMD EPYC).", "rev-vdW-DF2 single point on a slab in our DFT code, with a search for lower electronic states, 3 runs (64 to 79 atoms): 145 to 1,488 s each on 16 vCPUs (AMD EPYC, Intel Xeon).", "r²SCAN+rVV10 single point on a slab in our DFT code, with a search for lower electronic states, 2 runs (64 to 79 atoms): 460 to 550 s each on 16 vCPUs (AMD EPYC, Intel Xeon).", "optB88-vdW single point on a slab in our DFT code, with a search for lower electronic states, 2 runs (64 to 79 atoms): 158 to 355 s each on 16 vCPUs (AMD EPYC, Intel Xeon).", "RPBE single point on a slab in our DFT code, with a search for lower electronic states, 2 runs (64 to 79 atoms): 227 to 316 s each on 16 vCPUs (Intel Xeon).", "searches for saddles and their ends with a learned potential, and not DFT (79 atoms): 26 s on one shared H100.", "rev-vdW-DF2 force constants of an adsorbate by finite differences in our DFT code, 3 runs (79 atoms): 572 to 830 s each on 16 vCPUs (AMD EPYC, Intel Xeon)."]}